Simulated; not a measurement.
{"formula": "Zr5Al3C", "space_group": "P6_3/mcm", "property": "surface energy and work function", "of": {"face": "(0 0 0 1)", "terminations": ["C (out of Zr2C), with Zr3Al3 at 1.41 Å beneath it as cut", "2 Zr (out of Zr2C), with Zr3Al3 at 1.41 Å beneath it as cut"]}, "method": {"name": "r²SCAN on a slab", "program": "dft", "known_error": "In our r²SCAN tests, work functions were 0.2 eV too low on average and up to 0.7 (37 faces of 16 crystals), and five elements' mean surface energies within 21% of measurement; compounds' are untested."}, "notes": ["The surface stress is rough: in our test on one face of a metal, it went from 0.8 to 1.9 N/m with the mesh and the thickness.", "The cut shares one plane's atoms unevenly between the two sides, and a face that ends in a whole plane can have very different values.", "The cut breaks 23.4 Zr–Zr (2.82 to 3.61 Å), 20.1 Zr–Al (2.90 to 3.19 Å), 5.0 Al–Al (3.27 Å) and 5.0 Zr–C (2.33 Å) bonds per nm², for the two new faces together.", "The slab's two sides differ, so its energy and stress are their means, and any pair of numbers is in the order of the terminations.", "The slab is bare and stoichiometric. A learned potential (PET-OMat) chose its cut and starting positions, from which r²SCAN relaxed it, with its middle held. A reconstruction may have been missed, and no other thickness was tried."], "caution": "Some of these results are doubtful; see the notes after them.", "values": {"mean_surface_energy_J_per_m2": 1.89, "work_function_eV": [4.04, 3.12], "mean_tensile_surface_stress_averaged_over_directions_N_per_m": 0.3, "outer_atoms_move_out_from_slab_middle_A": [{"C": -1.02}, {"Zr": -0.06}]}, "structure": {"cell": {"a": 8.306, "c": 5.646}, "sites": [["Zr", "4d", "1/3", "2/3", 0], ["Zr", "6g", 0.2232, 0, 0.25], ["Al", "6g", 0.5989, 0, 0.25], ["C", "2b", 0, 0, 0]], "relaxed_in": "r²SCAN", "starting_structure": "a calculated one from the Materials Project", "slab": {"atoms": 36, "thickness_A": 11.3, "surface_cell": {"a": 8.31, "b": 8.31, "gamma": 120.0}}}, "ground_state": {"method": "r²SCAN", "program": "dft", "energy_above_hull_meV_per_atom": 61, "magnetic_order": "none"}, "notes_on_the_results": {"notes": ["Relaxing forms new C–C bonds of 1.62 Å.", "It moves C atoms by up to 1.0 Å, so the values are of a face that has rearranged, and may no longer end as it was cut.", "Another cut of this face gives 1.98 J/m², as the mean of its two sides.", "Another cut of this face gives 1.93 J/m²."]}, "run_times": {"this_property": ["The learned potential PET-OMat, first guess at the structure, which DFT may not use (18 atoms): 10 s on 4 vCPUs (AMD EPYC).", "The learned potential PET-OMat, screening and relaxations of candidate slabs, 3 runs (at most 112 atoms): from 82 s (1 face) to 4.0 min (12 faces) on 16 vCPUs (AMD EPYC), summing to 8.4 min.", "r²SCAN relaxation in a fixed cell, 7 runs (cell with vacuum): from 62 s (36 atoms, 35 k-points, 3 steps) to 2.3 h (108 atoms, 12 k-points, 9 steps) on 16 vCPUs, summing to 4.2 h.", "r²SCAN single point, 12 runs: from 8 s (18 atoms, 588 k-points) to 22 min (108 atoms, 21 k-points, cell with vacuum) on 16 vCPUs, summing to 40 min.", "r²SCAN single point (108 atoms, 24 k-points, cell with vacuum): 7.8 min on 32 vCPUs (AMD EPYC).", "Together these used 84 vCPU-hours.", "These runs were for 7 cuts of its faces together."]}}